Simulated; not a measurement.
{"formula": "MgVPt2", "space_group": "P4/mmm", "property": "magnetic ordering temperature, exchange couplings and magnons", "method": {"name": "r²SCAN linear response, with a classical Monte Carlo", "program": "The DFT code and UppASD 6.0.2"}, "notes": ["The spins are turned slightly, with all the electrons free to relax, and the energy is mapped on E = −Σ J e·e over pairs of unit vectors, so a positive J favours parallel spins.", "The Curie–Weiss temperature is much rougher than an ordering temperature, and can have the wrong sign where couplings compete.", "A coupling's neighbours are the number of such pairs that an atom of its first site has, on average.", "The values leave out spin–orbit coupling.", "The remaining notes are on the crystal's structure and ground state.", "r²SCAN can give a metal moments that are too large, or that the real one lacks, and can choose the wrong order."], "caution": "Some of these results are doubtful; see the notes after them.", "structure": {"cell": {"a": 2.84, "c": 7.426}, "sites": [["Mg", "1a", 0, 0, 0], ["V", "1b", 0, 0, 0.5], ["Pt", "2h", 0.5, 0.5, 0.2577]], "relaxed_in": "r²SCAN", "starting_structure": "a calculated one from the Alexandria database"}, "values": {"neel_temperature_K": 114, "mean_field_temperature_K": 201, "curie_weiss_temperature_K": -617, "model_keeps_the_order": true, "magnon_bandwidth_meV": 235, "fastest_magnon_speed_km_per_s": 78, "mean_spins_with_what_they_induce_μB": {"V": 1.71}, "chief_couplings": [{"pair": "V–V", "distance_Å": 2.84, "neighbours": 2, "spins": "opposed", "J_meV": -42.2}, {"pair": "V–V", "distance_Å": 2.84, "neighbours": 2, "spins": "parallel", "J_meV": 10.0}, {"pair": "V–V", "distance_Å": 4.02, "neighbours": 4, "spins": "opposed", "J_meV": -9.7}, {"pair": "V–V", "distance_Å": 5.68, "neighbours": 2, "spins": "parallel", "J_meV": -8.3}, {"pair": "V–V", "distance_Å": 5.68, "neighbours": 2, "spins": "parallel", "J_meV": 2.2}, {"pair": "V–V", "distance_Å": 6.35, "neighbours": 4, "spins": "parallel", "J_meV": -1.4}, {"pair": "V–V", "distance_Å": 6.35, "neighbours": 4, "spins": "opposed", "J_meV": -0.8}, {"pair": "V–V", "distance_Å": 7.43, "neighbours": 2, "spins": "opposed", "J_meV": -8.5}, {"pair": "V–V", "distance_Å": 7.95, "neighbours": 4, "spins": "parallel", "J_meV": -3.2}, {"pair": "V–V", "distance_Å": 7.95, "neighbours": 4, "spins": "opposed", "J_meV": -1.7}]}, "ground_state": {"method": "r²SCAN", "program": "dft", "energy_above_hull_meV_per_atom": 42, "magnetic_order": "antiferromagnetic"}, "notes_on_the_results": {"notes": ["In this calculation it is a metal.", "All of one atom's couplings add up to: V +153 meV. In such a sum each counts as positive where it favours this order. The model fades them out between 12 and 24 Å, and each sum is of the faded ones, though the chief couplings are given whole. Pairs that the crystal's symmetry relates have different couplings in this order, which no Heisenberg model on a rigid lattice would give. One cause may be that the order strains the cell, so that the pairs' lengths differ from those listed by up to 0.02 Å. The couplings are therefore averaged for all but the magnons, and then add up to: V +52.0 meV. In the model, parallel spins lie 106 meV per spin above this order, with the structure held.", "In the model this order is stable against every small turn, so no spiral, canting or other order lies lower.", "Couplings that oppose this order cancel 59% of those that favour it. The Monte Carlo's figure is sensitive to errors in that share.", "The magnons are from linear spin-wave theory without anisotropy. The long waves' speed in the slowest direction couldn't be settled. The higher magnons would be broadened by the electrons' spin flips.", "The response is on a k-mesh of 864 points, with a smearing of 0.1 eV.", "A metal's distant couplings converge slowly. In our test on 142 metals of up to 16 atoms, by the force theorem, a k-mesh 1.5 times as fine, with the couplings faded out by 36 Å, changed the mean-field temperature by a median 1%. It changed those stiffnesses and magnon speeds that we would give as values by a median 3%, and one in ten by over 14%, and it reversed the order's stability against small turns in 9 of the metals.", "The remaining notes are on the crystal's structure and ground state.", "In its magnetic order, a distortion strains the crystal by up to 0.3%, which is averaged out in the structure that is given."]}, "run_times": {"this_property": ["r²SCAN single point (8 atoms, 120 k-points, spin-polarised, light settings): 16 s on 4 vCPUs (AMD EPYC).", "r²SCAN single point with exchange couplings (8 atoms, 864 k-points, spin-polarised): 9.6 min on 8 vCPUs (Intel Xeon).", "UppASD, classical Heisenberg Monte Carlo temperature scan with the model's ground state and spin waves (2 spins and 946 couplings per cell, supercells of some thousands of spins): 8.1 min on 2 vCPUs (AMD EPYC).", "Together these used 94 vCPU-minutes."]}}